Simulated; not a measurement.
{"formula": "Sr2Ge3O8", "space_group": "C2/m", "property": "point defect", "of": {"defect": "interstitial Ge"}, "method": {"name": "r²SCAN supercell at one k-point, searched from several starting structures in PBEsol, relaxed in VASP, given its energies by single points in our DFT code, corrected for its size, and set against HSE06's band edges", "program": "VASP 6.6.1 for the supercells' structures, with our DFT code for their energies, our DFT code for the band edges and the permittivity, and pydefect 0.10.1 for the correction", "known_error": "This sort of defect wasn't checked systematically, but donors' levels deeper than 0.1 eV were 0.4 eV from measured ones on average, and anion vacancies' 0.6 eV; formation energies were 0.5 eV off for Schottky and Frenkel pairs, nearly all in halides, and a like calculation of neutral oxygen vacancies was 0.8 eV off. All those tests but the oxygen vacancies' had VASP's energies for the supercells, and not our DFT code's. The cells weren't relaxed again in our DFT code, which would usually change the energies only slightly. A capture's relaxation and emission peak are more sensitive to that."}, "notes": ["Charges from +4 to −2 were calculated, in a supercell of 78 atoms whose images lie 9.9 Å apart. There, at one mean-value k-point, away from Γ, VASP relaxed 26 defect structures with PBEsol, and then, with r²SCAN, the best at each charge that the defect held. A relaxation stops, often at its first step in the second functional, once it is predicted to gain under 4 meV more in the first or 8 meV in the second, and that gain is counted. One that runs out of steps may have up to 50 meV left. The size correction (after Kumagai and Oba) uses a static permittivity of 8.1 to 15.4 by axis.", "The remaining notes are on the crystal's structure and ground state.", "The gap in r²SCAN is typically 20 to 30% too narrow, by our tests."], "caution": "Some of these results are doubtful; see the notes after them.", "values": {"host_band_gap_eV": 4.67, "stable_charges": null, "transition_levels": [{"charges": "+4/+2", "above_valence_band_eV": null, "below_conduction_band_eV": null}, {"charges": "+2/+1", "above_valence_band_eV": null, "below_conduction_band_eV": null}, {"charges": "+1/0", "above_valence_band_eV": 3.66, "below_conduction_band_eV": 1.0}, {"charges": "0/-2", "above_valence_band_eV": 3.98, "below_conduction_band_eV": 0.69}], "formation_energy_with_fermi_level_at_valence_band_top_eV": {"+4": -8.21, "+3": -4.45, "+2": null, "+1": 0.71, "0": 4.37, "-1": 8.43, "-2": 12.33}, "formation_energy_with_fermi_level_in_mid_gap_eV": 1.12, "growth_for_these_energies": {"favours_the_defect": "most", "chemical_potentials_from_elements_at_0_K_eV": {"Ge": 0.0}, "in_equilibrium_with": ["the phases into which the crystal would decompose, in its place", "elemental Ge"]}, "opposite_growth": {"chemical_potentials_from_elements_at_0_K_eV": {"Ge": -3.29}, "in_equilibrium_with": ["the phases into which the crystal would decompose, in its place", "O₂ gas at 1000 K and 1 bar", "solid SrGeO₃ from the Materials Project", "solid SrGe₄O₉ from the Materials Project"], "adds_to_formation_energy_eV": 3.28}, "unpaired_electrons": {"+4": 0, "+2": 0, "+1": 1, "0": 0, "-2": 0}, "capture_of_a_carrier": {"charge_before": 0, "captures": "hole", "zero_phonon_line_eV": 3.66, "relaxation_energy_eV": 2.25, "mean_phonon_energy_meV": 35, "huang_rhys_factor": 63.6, "classical_barrier_to_nonradiative_capture_eV": 0.22, "emission_peak_if_radiative_eV": 1.41, "emission_width_at_300_K_eV": 0.86}}, "structure": {"cell": {"a": 11.768, "b": 5.973, "c": 4.969, "beta": 109.83}, "sites": [["Sr", "4i", 0.2778, 0, 0.8312], ["Ge", "2a", 0, 0, 0], ["Ge", "4h", 0, 0.2639, 0.5], ["O", "4i", 0.0936, 0, 0.3969], ["O", "4i", 0.3983, 0, 0.5256], ["O", "8j", 0.0904, 0.218, 0.8828]], "relaxed_in": "r²SCAN", "starting_structure": "a calculated one from the Alexandria database"}, "ground_state": {"method": "r²SCAN", "program": "our DFT code", "energy_above_hull_meV_per_atom": 51, "magnetic_order": "none"}, "notes_on_the_results": {"notes": ["Aligned by the mean electrostatic potential, HSE06's valence-band top lies 0.86 eV below r²SCAN's, and its conduction-band bottom 0.32 eV above r²SCAN's, whose gap is 3.49 eV with the supercell's settings. Unless it is said below, a deep level stays put while those edges move, so its depth changes by that edge's shift.", "The formation energies and levels are from single points in our DFT code with r²SCAN, at the same k-point, on the structures that VASP relaxed: the perfect cell's and the defect's at charges of +4, +3, +2, +1, 0, −1 and −2. The elements' energies are our DFT code's too, as the chemical potentials are. The structures, the spins, the orbitals that decide which states count and the relaxation that follows a capture are VASP's. So are r²SCAN's own gap and band edges above, and the energy by which the perfect crystal traps a carrier, which therefore compares only roughly with the energies here.", "The level (0/−2) takes more than one electron at once, but there the charge −1 lies 0.08 eV higher, so near that a negative U isn't shown.", "At a charge of +1, with one unpaired electron and 55% of the atoms' spin on one Ge, it has 2 O at 1.82 to 1.90 Å, and one O atom has moved 1.5 Å off its site. At a charge of +4, it has 6 O at 1.92 Å. At a charge of 0, it has 1 O at 1.85 Å, and one O atom has moved 1.3 Å off its site. At a charge of −2, it has 2 O at 1.87 Å, and 4 O atoms have moved 0.8 to 1.0 Å off their sites.", "These energies put the crystal 51 meV per atom above its competing phases of other formulas, so it is taken as level with them, which narrows the chemical potentials' range or fixes them.", "At a charge of 0 the defect can capture a hole from the valence-band top, which frees 3.66 eV. The atoms then move, and give 2.25 eV to phonons, so the emission peaks at 1.41 eV. Of that relaxation, 0.43 eV is the correction for the cell's size, mostly for the ions' polarisation beyond it. The motion and its forces are only those within the cell. By the forces that set off that motion, the phonons' mean energy is 35 meV, and so the Huang–Rhys factor is 64. That makes the band 0.67 eV wide at half its height in the cold, and 0.86 eV at 300 K. The two states' parabolas cross 0.22 eV up, which is the classical barrier to capture without light. Any error in HSE06's gap passes into these energies. Stiff modes rule the phonons' mean energy, so the Huang–Rhys factor is a lower bound. The hole is taken from its band's edge, though by this method it first traps itself in this crystal, by 0.87 eV, which would lower the zero-phonon line by as much. In our tests in GaN, this method's emission peaks were 0.15 to 0.9 eV too low.", "The closed shell at a charge of +2 came out unstable beside a stable open one, from whose structure it wasn't started. So a lower form or spin of it may have been missed, and its energy and levels aren't settled.", "These numbers aren't settled, and are only for information. The charges that came out stable are +4, +1, 0 and −2. With the Fermi level at the valence-band top, the formation energy came out at −1.57 eV at a charge of +2. Counted from the valence-band top, the runs put the level (+4/+1) at 2.97 eV.", "O₂ is taken as no richer than at 1000 K and 1 bar, and all else is at 0 K. With the Fermi level less than 2.05 eV above the valence-band top its energy is below zero, so it would form until it had pushed the Fermi level back. No growth is in equilibrium with so unstable a crystal. Its own atoms' chemical potentials are on average 0.05 eV higher than those that are used, and one element's may be many times that, which would shift the formation energies, but not the levels.", "The size correction reaches 3.2 eV, so the energy at a charge of +4 and +3 is less sure. Its structure at a charge of +2 isn't described here, and may differ by bonds that are broken or made. Each charge's spin was chosen at a k-point that splits degenerate levels, and in PBEsol unless another came close there, so a higher one may be the true one. Only its likeliest places were calculated, so a lower one may have been missed. Only the nearest neighbours are listed, so longer bonds may be left out. HSE06 often makes so wide a gap too narrow, by a few tenths of an eV or, in the widest, by over 2 eV, so levels may lie further from one edge or both than is given, and one just inside the true gap may be missed. The edges' error also passes into the formation energies of charged states, and of those with a shallow or localised carrier."]}, "run_times": {"this_property": ["Our DFT code, r²SCAN single point (13 atoms, 60 k-points): 10 s on 4 vCPUs (Intel Xeon).", "Our DFT code, HSE06 single point with band energies (13 atoms, 32 k-points, bands at 2 k-points): 39 s on 16 vCPUs (Intel Xeon).", "Our DFT code, r²SCAN single point with band energies (13 atoms, 135 k-points, bands at 4 k-points): 15 s on 4 vCPUs (Intel Xeon).", "Our DFT code, r²SCAN DFPT Γ-point phonons, permittivity and Born charges with their ground state (13 atoms, 60 k-points, further k-points of its own for the field's response): 25 s on 16 vCPUs (AMD EPYC).", "pydefect, finite-size charge corrections, 31 runs: 2 to 3 s each on 4 vCPUs, summing to 64 s.", "Our DFT code, r²SCAN single point, 8 runs (1 k-point): from 29 s (78 atoms) to 1.8 min (79 atoms, spin-polarised, charged cell) on 4 vCPUs (Intel Xeon), summing to 7.8 min.", "Its runs, timed or not, include those on the perfect crystal, and any on an element, but not those behind its hull of competing phases."]}}